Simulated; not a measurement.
{"formula": "Zr6Fe7Al16", "space_group": "Fm-3m", "property": "orbital make-up of the electronic states", "method": {"name": "r²SCAN, with Löwdin's projections of the states", "program": "our DFT code", "known_error": "In our tests on 61 crystals, our DFT code and VASP agreed within 0.05 eV on a centre and 1 point on a share nine times in ten, but another choice of orbitals often changes a share by 10 to 60% of itself, and typically moves a centre by 0.1 eV, or by 0.3 for an early metal's d and 0.7 for a metal's p."}, "notes": ["Our DFT code projects the states on free atoms' orbitals, made orthogonal by Löwdin's method, and our own script averages over energy, so counts and shares are approximate.", "A shell's centre is the mean energy of the middle 80% of its filled states, over all its element's atoms, and its marks are the means around their 10% and 90% points. Its count includes its share of the bonds, so a formally empty shell has one too.", "Energies are from the Fermi level, and states are counted down to −12 eV, or −17 for Zr 4d and Al 3p. A shell may have gaps between its marks, so its centre is a mean and needn't be a level. Weight in a distant band can pull a mark far out, and the centre too.", "Densities of states are of both spins, and are converged to about 5%, except beside narrow peaks and in dips. Those at the Fermi level are averaged over about 0.1 eV, so beside a steep edge they take in its tail.", "The rest of the states lies in shells that aren't named, such as most elements' outer s, or in no orbital, as between the atoms. Most metals' empty p shells aren't projected on, so their neighbours' counts and shares take in part of that weight.", "The remaining notes are on the crystal's structure and ground state.", "r²SCAN puts the magnetic metals Cr, Fe and Co too low in energy beside many of their compounds, so one that has been made can seem unstable, most of all where that element is among its competing phases.", "r²SCAN can give a metal moments that are too large, or that the real one lacks, and can choose the wrong order."], "caution": "The crystal's structure or ground state is in some doubt; see the notes after the results.", "structure": {"cell": {"a": 12.153}, "sites": [["Zr", "24e", 0.2982, 0, 0], ["Fe", "4a", 0, 0, 0], ["Fe", "24d", 0, 0.25, 0.25], ["Al", "32f", 0.1184, 0.1184, 0.1184], ["Al", "32f", 0.3354, 0.3354, 0.3354]], "relaxed_in": "r²SCAN", "starting_structure": "a guess, made by putting other elements into a known structure and scaling its cell"}, "values": {"filled_shells": {"Zr 4d": {"electrons_per_atom": 3.2, "centre_eV": -1.78, "lower_mark_eV": -4.9, "upper_mark_eV": -0.3}, "Fe 3d": {"electrons_per_atom": 6.9, "centre_eV": -2.08, "lower_mark_eV": -3.8, "upper_mark_eV": -0.5}, "Al 3p": {"electrons_per_atom": 2.3, "centre_eV": -3.46, "lower_mark_eV": -7.5, "upper_mark_eV": -0.8}}, "states_at_the_fermi_level_per_eV_per_atom": 0.48, "mean_states_per_eV_per_atom_in_ranges_from_the_fermi_level": {"−1.5 to 0 eV": 0.84, "−0.3 to 0 eV": 0.62, "0 to 0.3 eV": 0.52, "0 to 1.5 eV": 0.48}, "shares_at_the_fermi_level_percent": {"Fe 3d": 38, "Zr 4d": 33, "Al 3p": 21, "the rest": 8}, "states_at_the_fermi_level_per_eV_per_atom_of_its_element": {"Zr 4d": 0.77, "Fe 3d": 0.75, "Al 3p": 0.18}}, "ground_state": {"method": "r²SCAN", "program": "our DFT code", "energy_above_hull_meV_per_atom": 46, "magnetic_order": "ferrimagnetic", "kind_of_order_is_decided_in_this_method": false}, "notes_on_the_results": {"notes": ["Within 1.5 eV of the Fermi level the density of states, per eV and atom and averaged over about 0.1 eV, is highest (1.06) at −0.70 eV. Within 1.5 eV of the Fermi level it is lowest (0.30) at +1.20 eV.", "The remaining notes are on the crystal's structure and ground state.", "The magnetic order is undecided, since the lowest states are too close to rank with confidence.", "A non-collinear magnetic order, of which none was calculated, is likely to be lower.", "In its magnetic order, a distortion strains the crystal by up to 0.5% and shifts atoms by up to 0.03 Å, which is averaged out in the structure that is given."]}, "run_times": {"this_property": ["Our DFT code, r²SCAN single point with density of states (29 atoms, 6×6×6 k-mesh, 11×11×11 k-mesh for the density of states, spin-polarised): 95 s on 16 vCPUs (AMD EPYC)."]}}